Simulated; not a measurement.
{"material": "amorphous SiO₂/largely crystalline HfO₂ with an oxide layer of 75% In and 25% Ge", "family": "dipole layers between amorphous silica and largely crystalline hafnia", "design": {"dopant": "Ge", "codopant": "In", "share": 75}, "added_cations_1e14_per_cm2": {"Ge": 1.81, "In": 5.44}, "method": "Learned potentials made this structure. NEP89 quenched the two films, and PET-MAD relaxed them, and then, with every mass set to 25 u, melted the middle of the stack at 5000 K, held it at 3200 K for 4.5 ps, cooled it to 1400 K in 9 ps and then to 100 K, and relaxed it. r²SCAN at 500 eV (PAW, Γ point, dipole correction) then relaxed it for up to 12 steps, towards 0.12 eV/Å. Atoms tagged 0 stayed where the potentials put them, and those tagged 2 moved as one body. The undoped stacks' and crystalline oxides' values were calculated beforehand in the DFT code, with the same PAW files. A threshold shift is the vacuum step of a blank, which is the same stack with a layer of HfO₂, less this stack's.", "check_against_measurements": "This method missed its check: for six elements, differences between mean shifts were 0.32 V off, where 0.25 was allowed and predicting no change gives 0.44. That supports a large change's direction, and not its size. The other quantities are unchecked. No measured shift was compared for Ge. No measured shift was compared for In.", "limits": "There is no silicon channel, gate metal or fixed charge, and the layer was put at the interface by hand. The potentials have no explicit long-range electrostatics. PET-MAD's energies favour large dipoles more than r²SCAN's do, so it probably exaggerates differences between layers. The slab's free faces can set its gap. The melt's height is fixed by an assumed volume for each oxide, which the added thickness mostly repeats.", "note": "This is one small glass. Its step scatters from glass to glass by 0.6 to 1.2 V, depending on the layer, so only the mean of many is a prediction. A state's shares are as the DFT code divides it among the atoms, and another division would give other shares.", "zero_of_the_shifts": "The blank only adds HfO₂ to HfO₂, which should shift nothing, yet its vacuum step lies 0.26 ± 0.05 V from that of the stack with no layer, for an unknown cause. So the zero of these shifts is unsure by about that much, and those from the blank were mostly more negative than the measured ones. This layer's mean shift is negative from the blank and positive from the stack with no layer, so the calculation doesn't show which way it moves a threshold.", "threshold_shift_of_all_cells_V": {"mean": -0.143, "standard_error": 0.076, "cells": 127, "mean_from_the_stack_with_no_layer": 0.118}, "r2SCAN": {"vacuum_step_hafnia_less_silica_eV": -0.728, "slab_gap_eV": 2.712, "highest_filled_state_shares": {"Si": 0.0, "O": 0.96, "Hf": 0.04, "In": 0.0, "Ge": 0.0}, "lowest_empty_state_shares": {"Si": 0.02, "O": 0.58, "Hf": 0.05, "In": 0.29, "Ge": 0.06}, "threshold_shift_V": -0.664, "largest_force_left_eV_per_angstrom": 0.114, "dopants": {"Ge": {"effective_coordination_number": 3.69, "oxygen_bond_angstrom": 1.748, "share_of_its_oxygens_on_Si": 0.14, "share_of_its_oxygens_on_Hf": 0.29}, "In": {"effective_coordination_number": 4.12, "oxygen_bond_angstrom": 2.072, "share_of_its_oxygens_on_Si": 0.29, "share_of_its_oxygens_on_Hf": 0.57}}, "Si_O_Si_bridges": 44, "oxygens_on_one_Si": 8, "O_O_bonds": 0}, "structure_from_the_learned_potentials": {"cell_angstrom": [10.5, 10.5, 29.0], "elements": "Si O O O O O O O O O Si Si O Si O O O O O Si O O Si Si Si O O Si O O O O O Si Si Si Si O O O Si O Si O O Si O Si O O O O O O O Si Si O O Si O Si Si O O Si O O O O O Si Hf Hf O Hf Hf O O O Hf O Hf O O O O O O O O O O O Hf Hf O O O O O O O O O O O Hf O O O Hf O Hf Hf O Hf O O Hf O Hf Hf O O Hf O O Hf O O Hf Hf O Hf O O O Hf O Hf O O Hf In Ge O O O In In In O O In O O O In O Ge O O O O", "tags": "010010000000111110100001100110100011110101010110101010110010011000011110111212122212222222211122112221121221121212111212122211122111212111121221111111111111111111111", "positions_angstrom": [[1.001, 0.464, 6.283], [0.742, 9.421, 10.18], [0.733, 9.462, 5.656], [10.414, 1.648, 5.941], [2.914, 8.236, 11.147], [9.079, 9.995, 8.62], [3.467, 5.588, 7.495], [7.79, 6.24, 5.295], [2.524, 7.428, 5.67], [0.857, 7.606, 7.608], [3.625, 1.691, 6.746], [9.263, 5.832, 5.877], [3.302, 1.597, 16.152], [4.429, 8.461, 10.7], [7.62, 1.651, 13.088], [7.62, 4.052, 12.247], [6.886, 6.494, 11.645], [1.061, 4.887, 7.844], [0.458, 0.883, 16.144], [0.24, 6.236, 8.237], [2.949, 3.075, 7.233], [9.174, 3.035, 7.974], [0.988, 7.881, 6.005], [7.922, 5.308, 11.265], [3.562, 3.086, 10.748], [4.939, 6.402, 5.346], [7.831, 2.153, 5.916], [0.546, 2.531, 11.005], [0.424, 6.452, 9.822], [4.55, 7.909, 7.427], [4.608, 2.0, 10.085], [6.599, 3.22, 7.974], [0.977, 0.293, 7.888], [2.572, 4.368, 8.107], [8.282, 2.561, 11.932], [0.071, 10.494, 9.184], [0.353, 5.483, 11.126], [7.44, 8.97, 10.481], [10.41, 6.859, 5.285], [3.826, 6.735, 13.662], [3.802, 6.824, 6.462], [7.941, 2.386, 10.312], [9.294, 2.764, 6.351], [7.874, 4.858, 9.702], [5.089, 1.95, 6.079], [6.998, 8.144, 11.809], [2.998, 4.123, 9.622], [7.906, 3.385, 8.951], [1.405, 5.236, 12.315], [3.947, 0.714, 7.98], [8.57, 2.795, 15.486], [9.305, 6.053, 7.502], [0.076, 1.401, 9.965], [6.349, 5.993, 7.456], [0.216, 4.009, 10.406], [7.481, 1.704, 14.74], [7.565, 9.588, 8.95], [6.233, 4.165, 5.52], [1.522, 10.139, 12.659], [6.339, 5.727, 5.85], [6.504, 0.295, 8.725], [4.957, 0.671, 9.226], [1.454, 8.941, 11.572], [2.498, 0.951, 5.835], [7.126, 8.416, 7.931], [6.422, 2.822, 6.387], [9.533, 4.225, 5.625], [9.363, 5.876, 11.742], [5.28, 7.432, 9.734], [4.496, 3.904, 11.735], [4.528, 9.946, 10.159], [5.906, 7.376, 8.162], [4.382, 3.255, 15.963], [8.834, 5.019, 19.106], [7.848, 8.546, 17.321], [8.833, 6.965, 23.286], [5.35, 3.244, 19.468], [1.83, 8.22, 21.702], [5.934, 8.297, 15.085], [1.833, 0.245, 21.897], [3.582, 9.632, 22.186], [5.332, 8.22, 21.704], [2.564, 1.034, 17.829], [0.085, 5.816, 23.71], [3.582, 3.009, 23.657], [8.832, 5.493, 21.9], [0.082, 8.255, 23.659], [5.331, 2.969, 21.701], [7.078, 3.008, 23.656], [7.082, 8.258, 23.662], [3.584, 0.568, 23.71], [6.038, 2.353, 15.101], [3.352, 4.114, 14.455], [0.386, 4.84, 17.547], [3.582, 4.38, 22.186], [0.082, 9.63, 22.188], [5.357, 9.83, 17.61], [5.354, 7.052, 17.546], [0.083, 3.007, 23.655], [7.081, 0.568, 23.715], [1.833, 2.97, 21.701], [5.686, 5.029, 15.185], [0.078, 4.589, 20.07], [3.583, 5.818, 23.713], [7.786, 0.276, 15.354], [8.831, 8.22, 21.704], [5.334, 0.244, 21.896], [10.43, 2.85, 16.638], [3.546, 9.461, 20.044], [5.331, 5.494, 21.897], [5.362, 8.483, 12.156], [7.082, 9.63, 22.19], [0.097, 9.35, 20.154], [1.834, 6.965, 23.284], [5.299, 10.327, 19.486], [1.284, 2.503, 18.294], [8.799, 8.597, 19.41], [8.831, 0.244, 21.901], [6.582, 1.545, 19.626], [5.333, 1.715, 23.284], [8.223, 6.77, 19.556], [8.832, 1.716, 23.286], [5.332, 6.965, 23.286], [7.081, 5.819, 23.71], [2.273, 6.548, 18.883], [1.753, 8.457, 19.427], [3.207, 4.317, 17.351], [0.083, 0.568, 23.711], [1.833, 1.717, 23.284], [3.656, 4.223, 20.022], [4.127, 1.538, 19.022], [1.863, 4.442, 19.036], [7.081, 4.381, 22.186], [1.888, 6.521, 15.876], [0.083, 4.381, 22.185], [10.398, 7.899, 18.13], [7.171, 4.156, 19.992], [2.063, 9.643, 17.865], [8.507, 1.725, 19.709], [1.835, 5.495, 21.894], [1.631, 5.163, 14.288], [3.578, 8.259, 23.656], [8.831, 2.969, 21.702], [10.426, 6.588, 16.609], [3.528, 6.372, 17.138], [4.477, 8.26, 14.125], [10.136, 6.036, 14.665], [8.946, 2.987, 18.273], [5.79, 3.61, 17.556], [9.642, 7.673, 13.547], [4.943, 5.0, 13.296], [7.279, 4.323, 16.201], [3.397, 9.377, 14.811], [0.642, 7.724, 12.221], [9.232, 10.033, 16.554], [0.792, 3.616, 15.112], [10.362, 8.716, 15.309], [9.901, 2.434, 12.193], [1.461, 10.067, 14.715], [7.076, 9.527, 20.075], [6.147, 8.452, 16.855], [8.564, 5.607, 17.117], [2.155, 2.413, 11.332], [9.047, 0.235, 18.573], [7.907, 8.504, 13.04]]}, "structure_after_r2SCAN": {"cell_angstrom": [10.5, 10.5, 29.0], "elements": "Si O O O O O O O O O Si Si O Si O O O O O Si O O Si Si Si O O Si O O O O O Si Si Si Si O O O Si O Si O O Si O Si O O O O O O O Si Si O O Si O Si Si O O Si O O O O O Si Hf Hf O Hf Hf O O O Hf O Hf O O O O O O O O O O O Hf Hf O O O O O O O O O O O Hf O O O Hf O Hf Hf O Hf O O Hf O Hf Hf O O Hf O O Hf O O Hf Hf O Hf O O O Hf O Hf O O Hf In Ge O O O In In In O O In O O O In O Ge O O O O", "tags": "010010000000111110100001100110100011110101010110101010110010011000011110111212122212222222211122112221121221121212111212122211122111212111121221111111111111111111111", "positions_angstrom": [[1.001, 0.464, 6.283], [0.788, 9.339, 10.107], [0.733, 9.462, 5.656], [10.414, 1.648, 5.941], [2.964, 8.118, 11.067], [9.079, 9.995, 8.62], [3.467, 5.588, 7.495], [7.79, 6.24, 5.295], [2.524, 7.428, 5.67], [0.857, 7.606, 7.608], [3.625, 1.691, 6.746], [9.263, 5.832, 5.877], [3.326, 1.139, 15.879], [4.477, 8.378, 10.668], [7.694, 1.398, 12.875], [7.6, 3.948, 12.234], [6.946, 6.433, 11.649], [1.061, 4.887, 7.844], [0.573, 0.551, 15.986], [0.24, 6.236, 8.237], [2.949, 3.075, 7.233], [9.174, 3.035, 7.974], [0.988, 7.881, 6.005], [7.95, 5.225, 11.277], [3.575, 3.043, 10.704], [4.939, 6.402, 5.346], [7.831, 2.153, 5.916], [0.569, 2.498, 10.974], [0.377, 6.43, 9.811], [4.55, 7.909, 7.427], [4.592, 1.915, 10.094], [6.599, 3.22, 7.974], [0.977, 0.293, 7.888], [2.572, 4.368, 8.107], [8.311, 2.472, 11.863], [0.085, 10.444, 9.178], [0.387, 5.402, 11.061], [7.441, 8.947, 10.462], [10.41, 6.859, 5.285], [3.93, 6.446, 13.492], [3.802, 6.824, 6.462], [7.956, 2.348, 10.257], [9.294, 2.764, 6.351], [7.887, 4.838, 9.707], [5.089, 1.95, 6.079], [7.08, 8.085, 11.783], [2.981, 4.085, 9.606], [7.906, 3.385, 8.951], [1.519, 5.124, 12.148], [3.947, 0.714, 7.98], [8.655, 2.437, 15.246], [9.305, 6.053, 7.502], [0.083, 1.319, 10.004], [6.349, 5.993, 7.456], [0.229, 3.944, 10.308], [7.585, 1.342, 14.528], [7.565, 9.588, 8.95], [6.233, 4.165, 5.52], [1.616, 10.012, 12.576], [6.339, 5.727, 5.85], [6.504, 0.295, 8.725], [4.954, 0.618, 9.22], [1.505, 8.827, 11.486], [2.498, 0.951, 5.835], [7.126, 8.416, 7.931], [6.422, 2.822, 6.387], [9.533, 4.225, 5.625], [9.411, 5.726, 11.747], [5.325, 7.344, 9.723], [4.593, 3.899, 11.556], [4.571, 9.858, 10.127], [5.906, 7.376, 8.162], [4.436, 2.784, 15.697], [9.011, 4.516, 18.855], [8.087, 8.047, 17.008], [9.0, 6.356, 23.001], [5.496, 2.66, 19.214], [1.996, 7.61, 21.416], [6.102, 7.811, 14.848], [1.999, -0.364, 21.611], [3.748, 9.022, 21.9], [5.498, 7.61, 21.418], [2.648, 0.594, 17.6], [0.252, 5.206, 23.424], [3.748, 2.4, 23.372], [8.999, 4.884, 21.615], [0.249, 7.646, 23.373], [5.497, 2.36, 21.415], [7.245, 2.398, 23.371], [7.248, 7.649, 23.376], [3.75, -0.041, 23.425], [6.116, 1.948, 14.856], [3.476, 3.724, 14.199], [0.516, 4.413, 17.356], [3.749, 3.771, 21.9], [0.249, 9.021, 21.903], [5.581, 9.345, 17.316], [5.566, 6.586, 17.347], [0.249, 2.398, 23.369], [7.248, -0.041, 23.43], [1.999, 2.361, 21.415], [5.718, 4.669, 15.129], [0.233, 4.038, 19.818], [3.749, 5.209, 23.427], [7.918, -0.09, 15.117], [8.998, 7.611, 21.418], [5.501, -0.365, 21.611], [10.55, 2.501, 16.388], [3.713, 8.908, 19.754], [5.498, 4.885, 21.612], [5.423, 8.395, 12.125], [7.248, 9.021, 21.905], [0.271, 8.837, 19.885], [2.0, 6.356, 22.998], [5.465, 9.777, 19.2], [1.426, 2.098, 18.053], [8.969, 8.069, 19.163], [8.998, -0.366, 21.616], [6.741, 0.976, 19.35], [5.499, 1.106, 22.999], [8.341, 6.248, 19.255], [8.998, 1.107, 23.0], [5.498, 6.356, 23.001], [7.247, 5.21, 23.425], [2.489, 6.064, 18.624], [1.92, 7.962, 19.138], [3.317, 3.842, 17.083], [0.249, -0.041, 23.426], [2.0, 1.108, 22.998], [3.819, 3.66, 19.747], [4.269, 0.994, 18.738], [2.029, 3.997, 18.813], [7.247, 3.772, 21.9], [2.054, 6.085, 15.704], [0.25, 3.772, 21.899], [10.592, 7.38, 17.942], [7.366, 3.546, 19.712], [2.18, 9.2, 17.588], [8.646, 1.267, 19.452], [2.001, 4.886, 21.608], [1.781, 4.836, 14.087], [3.745, 7.65, 23.37], [8.998, 2.36, 21.416], [10.567, 6.145, 16.394], [3.764, 5.87, 16.881], [4.62, 7.958, 13.933], [10.28, 5.747, 14.441], [9.072, 2.5, 17.981], [5.866, 3.08, 17.314], [9.746, 7.467, 13.467], [5.112, 4.757, 13.22], [7.339, 3.891, 16.05], [3.595, 9.112, 14.604], [0.7, 7.597, 12.104], [9.364, 9.683, 16.339], [0.886, 3.289, 14.851], [10.588, 8.407, 15.182], [9.922, 2.46, 12.159], [1.668, 9.806, 14.614], [7.213, 8.938, 19.785], [6.369, 7.951, 16.605], [8.728, 5.116, 16.855], [2.173, 2.384, 11.317], [9.193, -0.266, 18.372], [8.069, 8.424, 12.948]]}, "run_times": ["melt and quench of 2 cells with the learned potential PET-MAD, 64 runs (165 atoms): 2,403 to 6,592 s each on 4 vCPUs (AMD EPYC, Intel Xeon).", "r²SCAN relaxation, 128 runs (165 atoms): 144 to 1,420 s each on 16 vCPUs (AMD EPYC, Intel Xeon).", "HSE06 single point, 4 runs (165 atoms): 436 to 690 s each on 16 vCPUs (AMD EPYC, Intel Xeon)."]}